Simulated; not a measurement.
{"formula": "Mg5Hf3", "space_group": "P4/mmm", "property": "Bader charges", "method": {"name": "r²SCAN, with Bader's analysis of the density", "program": "our DFT code", "known_error": "In our tests on over 100 crystals, our DFT code's and VASP's mean charges of an element differed by 0.01 e in the median, and by about 0.3 e at most, in perchlorates, where our DFT code's match a calculation with all the electrons."}, "notes": ["Sites are numbered by element in the order of the structure's list, and are given only where an element's atoms differ by 0.05 e or more.", "A Bader charge is not an oxidation state: in a salt it's usually smaller, and in an alloy it also counts how the atoms share the space.", "Our own script averages the atoms' charges, and gives any maximum of the density on a bond between two like atoms of a non-metal or metalloid to those atoms.", "Electrons between the atoms, as in an electride, count as an atom's unless the density has a maximum there.", "The values leave out spin–orbit coupling."], "structure": {"cell": {"a": 3.108, "c": 18.547}, "sites": [["Mg", "1a", 0, 0, 0], ["Mg", "2g", 0, 0, 0.2518], ["Mg", "2h", 0.5, 0.5, 0.1252], ["Hf", "1b", 0, 0, 0.5], ["Hf", "2h", 0.5, 0.5, 0.3809]], "relaxed_in": "r²SCAN", "starting_structure": "a calculated one from the Alexandria database"}, "values": {"mean_charges_e": {"Mg": 0.29, "Hf": -0.48}, "charges_of_unlike_sites_e": {"Mg1": -0.22, "Mg2": 1.02, "Mg3": -0.2, "Hf1": 0.39, "Hf2": -0.91}, "mean_basin_volumes_Å3": {"Mg": 19.4, "Hf": 27.4}}, "ground_state": {"method": "r²SCAN", "program": "our DFT code", "energy_above_hull_meV_per_atom": 28, "magnetic_order": "none"}, "run_times": {"this_property": ["Our DFT code, r²SCAN single point with Bader charges (8 atoms, 484 k-points): 32 s on 4 vCPUs (AMD EPYC)."]}}